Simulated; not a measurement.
{"formula": "Ba2NiIrGa6", "space_group": "R-3m", "property": "plasma frequency and Fermi velocity", "method": {"name": "r²SCAN", "program": "The DFT code and BoltzTraP2 26.3.1", "known_error": "In our tests on 28 metals, its plasma frequencies missed the measured ones by 13% in the median and were mostly too high, most of all in the magnets Fe and FeSn, at 1.7 and 2.6 times the measured."}, "notes": ["BoltzTraP2 interpolated the bands from 2045 irreducible k-points. The sums over the Fermi surface are at 300 K, without spin–orbit coupling. The plasma frequency is Drude's, unscreened. All electrons are taken to have one mean free path λ, which isn't calculated. Correlations that make electrons heavier are left out."], "structure": {"cell": {"a": 6.598, "c": 17.128}, "sites": [["Ba", "6c", 0, 0, 0.2857], ["Ni", "3a", 0, 0, 0], ["Ir", "3b", 0, 0, 0.5], ["Ga", "18h", 0.1368, 0.8632, 0.1069]], "relaxed_in": "r²SCAN", "starting_structure": "a calculated one from the Alexandria database"}, "values": {"plasma_frequency_eV": 2.21, "rms_fermi_velocity_1e5_m_per_s": 2.93, "resistivity_times_mean_free_path_1e-16_ohm_m2": 33.1, "lowest_plasma_frequency_eV": 2.08, "highest_plasma_frequency_eV": 2.27, "resistivity_times_mean_free_path_along_best_axis_1e-16_ohm_m2": 32.2, "resistivity_times_mean_free_path_along_worst_axis_1e-16_ohm_m2": 35.0}, "ground_state": {"method": "r²SCAN", "program": "dft", "energy_above_hull_meV_per_atom": 39, "magnetic_order": "none"}, "notes_on_the_results": {"notes": ["The plasma frequency is 2.27 eV in the ab plane and 2.08 along c, with a root mean square of 2.21. On their own k-mesh, these sums have 0.47 states per eV and atom at the Fermi level.", "The resistivity times λ is 32.2 × 10⁻¹⁶ Ω m² in the ab plane and 35.0 along c, with a harmonic mean of 33.1."]}, "run_times": {"this_property": ["r²SCAN single point with band energies (10 atoms, 6×6×6 k-mesh, bands at 44 k-points): 18 s on 4 vCPUs (AMD EPYC).", "r²SCAN single point with band energies, 8 runs (10 atoms, 6×6×6 k-mesh): from 12 s (bands at 288 k-points) to 57 s (bands at 2,045 k-points) on 16 vCPUs (AMD EPYC), summing to 3.2 min.", "BoltzTraP2, band interpolation and Boltzmann transport, 5 runs (10 atoms): from 2 s (4 bands, 44 irreducible k-points) to 26 s (5 bands, 2,045 irreducible k-points) on 4 vCPUs (AMD EPYC), summing to 38 s.", "Together these used 55 vCPU-minutes."]}}